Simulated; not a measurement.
{"formula": "Sc3Ir5Si2", "space_group": "P4/mbm", "property": "relaxed structure and formation energy", "method": {"name": "r²SCAN", "program": "our DFT code", "known_error": "On alloys and other crystals with few anions or none in our tests, it missed measured formation enthalpies by 0.05 eV per atom and volumes by 1.5% on average. Its competing phases and elements may have used any of our builds. Put on one zero, their energies agreed within 0.13 meV per atom in nine of ten, but about one magnetic run in fifty ended in another state."}, "notes": ["A learned potential took the relaxation's first steps, and DFT finished it. No distortion of lower symmetry was looked for, except any that an order of spins or orbitals brings, so the crystal may be unstable against one.", "The values with spin–orbit coupling rest on a further run, with no atom moved. All the others leave it out. In our tests on six compounds, our DFT code and VASP differed by 0.01 eV per atom on average in the coupling's effect on the formation energy.", "The hull is built from a list of measured and predicted phases of these elements, in the same method. Most of those were relaxed by a learned potential and then loosely by DFT, which in a few left the potential's cell as it was.", "In our tests the cohesive energies of 22 transition metals missed by 0.4 eV per atom on average, and a compound carries its elements' errors in proportion.", "The states at the Fermi level are averaged over about 0.1 eV.", "A label such as Sc1 counts that element's sites, in the structure's order.", "The formation energy is relative to hcp Sc (ferromagnetic in r²SCAN, unlike the real metal; the moments lower that metal by about 40 meV per Sc atom), fcc Ir and diamond Si.", "Our list of phases has no other structure of this formula, so none was compared."], "structure": {"cell": {"a": 9.511, "c": 3.467}, "sites": [["Sc", "2a", 0, 0, 0], ["Sc", "4g", 0.173, 0.673, 0], ["Ir", "2c", 0, 0.5, 0.5], ["Ir", "8j", 0.0706, 0.2128, 0.5], ["Si", "4g", 0.3739, 0.8739, 0]], "relaxed_in": "r²SCAN", "before_relaxation": {"source": "a calculated one from the Alexandria database", "space_group": "P4/mbm", "cell": {"a": 9.538, "c": 3.509}, "sites": [["Sc", "2a", 0, 0, 0], ["Sc", "4g", 0.1727, 0.6727, 0], ["Ir", "2c", 0, 0.5, 0.5], ["Ir", "8j", 0.0695, 0.2121, 0.5], ["Si", "4g", 0.3728, 0.8728, 0]]}}, "values": {"formation_energy_eV_per_atom": -1.048, "energy_above_hull_meV_per_atom": 19, "cohesive_energy_eV_per_atom": 6.75, "band_gap_eV": 0.0, "states_at_fermi_level_per_eV_per_atom": 0.24, "unenhanced_sommerfeld_coefficient_mJ_per_K2_per_mol_of_atoms": 0.57, "density_g_per_cm3": 12.2, "volume_Å3_per_atom": 15.68, "magnetic_order": "none", "formation_energy_with_spin_orbit_eV_per_atom": -1.027, "band_gap_with_spin_orbit_eV": 0.0, "states_at_fermi_level_with_spin_orbit_per_eV_per_atom": 0.26, "dimensions_of_bonding": 3, "is_polar": false, "nearest_neighbours_Å": {"Ir–Si": 2.37, "Sc–Si": 2.7, "Sc–Ir": 2.75}, "neighbours": {"Sc1": "8 Ir at 2.75 Å and 6 Sc (2 at 3.47 and 4 at 3.52 Å)", "Sc2": "3 Si (1 at 2.70 and 2 at 2.88 Å), 10 Ir (2 at 2.90, 4 at 3.02 and 4 at 3.09 Å) and 4 Sc (2 at 3.47 and 2 at 3.52 Å)", "Ir1": "4 Si at 2.42 Å, 4 Ir at 2.81 Å and 4 Sc at 2.90 Å", "Ir2": "2 Si at 2.37 Å (94° apart), 6 Sc (2 at 2.75, 2 at 3.02 and 2 at 3.09 Å) and 4 Ir (1 at 2.81, 1 at 2.91 and 2 at 3.02 Å)", "Si": "6 Ir (4 at 2.37 and 2 at 2.42 Å) and 3 Sc (1 at 2.70 and 2 at 2.88 Å)"}, "shortest_distances_of_other_pairs_Å": {"Si–Si": 3.39}, "lowest_mixture_of_other_formulas": [{"formula": "Sc3Ir7Si4", "space_group": "C2/m", "share_of_atoms": 0.7, "formation_energy_eV_per_atom": -1.044, "structure_is_by_analogy": true}, {"formula": "ScIr", "space_group": "Pm-3m", "share_of_atoms": 0.3, "formation_energy_eV_per_atom": -1.122, "structure_is_from": "the Materials Project"}], "energy_above_that_mixture_meV_per_atom": 19}, "notes_on_the_results": {"notes": ["The relaxed crystal is itself among the listed phases, one from Alexandria.", "No lower state came from starting with parallel spins."]}, "run_times": {"relaxation_and_ground_state": ["The learned potential PET-MAD, first guess at the structure, which DFT may not use (20 atoms): 17 s on 4 vCPUs (AMD EPYC).", "Our DFT code, r²SCAN single point, 4 runs (20 atoms): from 14 s (108 k-points, light settings) to 30 s (32 k-points, spin-polarised) on 4 vCPUs, summing to 97 s.", "Our DFT code, r²SCAN single point (20 atoms, 108 k-points, spin-polarised, light settings): 3 s on one H100 GPU.", "Our DFT code, r²SCAN relaxation (20 atoms, 112 k-points, 5 steps): 10 s on 16 vCPUs (AMD EPYC).", "Our DFT code, r²SCAN relaxation (20 atoms, 288 k-points, 3 steps): 3 s on one H100 GPU.", "Our DFT code, r²SCAN single point with band energies (20 atoms, 144 k-points, bands at 84 k-points): 1.9 min on 4 vCPUs (Intel Xeon).", "Our DFT code, r²SCAN single point with density of states (20 atoms, 81 k-points, 648-point k-mesh for the density of states): 72 s on 4 vCPUs (Intel Xeon Platinum 8375C).", "Our DFT code, r²SCAN+SOC single point with density of states (20 atoms, 81 k-points, 648-point k-mesh for the density of states): 48 s on 16 vCPUs (AMD EPYC).", "Together these used 35 vCPU-minutes and 7 s of an H100."]}}